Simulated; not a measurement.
{"formula": "Sr3Ge4", "space_group": "Immm", "property": "plasma frequency and Fermi velocity", "method": {"name": "r²SCAN", "program": "The DFT code and BoltzTraP2 26.3.1", "known_error": "In our tests on 28 metals, its plasma frequencies missed the measured ones by 13% in the median and were mostly too high, most of all in the magnets Fe and FeSn, at 1.7 and 2.6 times the measured."}, "notes": ["BoltzTraP2 interpolated the bands from 214 irreducible k-points. The sums over the Fermi surface are at 300 K, without spin–orbit coupling. The plasma frequency is Drude's, unscreened. All electrons are taken to have one mean free path λ, which isn't calculated. Correlations that make electrons heavier are left out."], "caution": "The crystal's structure or ground state is in some doubt; see the notes after the results.", "structure": {"cell": {"a": 4.183, "b": 4.786, "c": 19.11}, "sites": [["Sr", "2a", 0, 0, 0], ["Sr", "4j", 0.5, 0, 0.182], ["Ge", "4i", 0, 0, 0.4318], ["Ge", "4j", 0.5, 0, 0.3539]], "relaxed_in": "r²SCAN", "starting_structure": "a calculated one from the Alexandria database"}, "values": {"plasma_frequency_eV": 3.48, "rms_fermi_velocity_1e5_m_per_s": 5.64, "resistivity_times_mean_free_path_1e-16_ohm_m2": 24.6, "lowest_plasma_frequency_eV": 1.91, "highest_plasma_frequency_eV": 5.08, "resistivity_times_mean_free_path_along_best_axis_1e-16_ohm_m2": 12.8, "resistivity_times_mean_free_path_along_worst_axis_1e-16_ohm_m2": 69.8}, "ground_state": {"method": "r²SCAN", "program": "dft", "energy_above_hull_meV_per_atom": 43, "magnetic_order": "none"}, "notes_on_the_results": {"notes": ["The plasma frequency is 5.08 eV along a, 2.62 along b and 1.91 along c, with a root mean square of 3.48. On their own k-mesh, these sums have 0.40 states per eV and atom at the Fermi level.", "The resistivity times λ is 12.8 × 10⁻¹⁶ Ω m² along a, 33.7 along b and 69.8 along c, with a harmonic mean of 24.6.", "The remaining notes are on the crystal's structure and ground state.", "Another structure of this formula, one built by analogy with a form of Ca₃Ge₄, in space group P6_3/m, lies 39 meV per atom below the crystal."]}, "run_times": {"this_property": ["r²SCAN single point with band energies (7 atoms, 240 k-points, bands at 76 k-points): 21 s on 4 vCPUs (Intel Xeon).", "r²SCAN single point with band energies, 2 runs (7 atoms, 240 k-points): 13 s (bands at 214 k-points) and 17 s (bands at 320 k-points) on 16 vCPUs (Intel Xeon).", "BoltzTraP2, band interpolation and Boltzmann transport, 2 runs (7 atoms, 4 bands): 3 s (76 irreducible k-points) and 4 s (214 irreducible k-points) on 4 vCPUs (AMD EPYC).", "Together these used 9.9 vCPU-minutes."]}}